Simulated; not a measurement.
{"formula": "V3AuN", "space_group": "Cmmm", "property": "altermagnetism and spin splitting", "method": {"name": "r²SCAN", "program": "dft", "known_error": "Its classing of a given order agreed with a second analysis for all 137 antiferromagnets in our tests, so it is as sure as the calculated order and structure."}, "notes": ["In the calculated order, spins are opposed in all of the V2–V2 pairs at 2.70 Å and in all of the V1–V1 pairs at 2.79 Å. An element's sites are numbered as they come in the structure. The real crystal's pattern can be another.", "The values leave out spin–orbit coupling.", "The remaining notes are on the crystal's structure and ground state.", "A non-collinear magnetic order, of which none was calculated, may be lower.", "r²SCAN can give a metal moments that are too large, or that the real one lacks, and can choose the wrong order."], "caution": "The crystal's structure or ground state is in some doubt; see the notes after the results.", "values": {"is_altermagnet": false, "largest_spin_moment_within_a_sphere_μB": 1.08}, "structure": {"cell": {"a": 5.582, "b": 11.411, "c": 3.987}, "sites": [["V", "4e", 0.25, 0.25, 0], ["V", "4g", 0.2415, 0, 0], ["V", "4j", 0, 0.1276, 0.5], ["Au", "4j", 0, 0.3738, 0.5], ["N", "4i", 0, 0.126, 0]], "relaxed_in": "r²SCAN", "starting_structure": "a calculated one from the Alexandria database"}, "ground_state": {"method": "r²SCAN", "program": "dft", "energy_above_hull_meV_per_atom": 33, "magnetic_order": "antiferromagnetic"}, "notes_on_the_results": {"notes": ["It isn't an altermagnet, since a translation takes one spin's atoms to the other's, which makes the two spins' bands the same at every k-point. None of the orders that were searched is one.", "The remaining notes are on the crystal's structure and ground state.", "The crystal lies 33 meV per atom above another structure of this formula, one from our own calculations in space group Pm-3m."]}}